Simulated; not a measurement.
{"formula": "ZrN", "space_group": "Fm-3m", "property": "the elastic constants, and the bulk, shear and Young's moduli", "method": {"name": "small strains, starting from the crystal as relaxed in PBEsol", "program": "our DFT code", "run_in": "PBEsol", "as_run": ["Our DFT code strained the relaxed crystal, in PBEsol."], "in_general": "The cell is strained slightly along each independent direction, its atoms are relaxed, and the elastic constants are read from the stresses, in the ground state's own method and magnetic order. The moduli are Hill's means for a dense polycrystal at 0 K. They say how a perfect crystal gives at first, and nothing of when it yields or breaks. Our DFT code, VASP or ABINIT gives the forces and stresses, and our own scripts fit the constants to them. Outside our DFT code they also relax the atoms, and they correct VASP's stress for its cutoff."}, "notes": ["Our DFT code strained the relaxed crystal, in PBEsol."], "values": {"bulk_modulus_in_GPa": 271, "shear_modulus_in_GPa": 159, "Young's_modulus_in_GPa": 400}, "structure": {"cell": {"a": 4.552}, "sites": [["Zr", "4a", 0, 0, 0], ["N", "4b", 0.5, 0.5, 0.5]], "relaxed_in": "PBEsol", "starting_structure": "a measured one from the Crystallography Open Database"}, "notes_on_the_results": {"notes": ["Elastic constants in GPa (atoms relaxed under strains of about 2%): C₁₁ = 586, C₁₂ = 113, C₄₄ = 122.", "A polycrystal, by Hill's mean: bulk modulus 271 GPa, shear modulus 159 GPa, Young's modulus 400 GPa, Poisson's ratio 0.25."]}, "run_times": {"this_calculation": ["Our DFT code, PBEsol relaxation in a fixed cell for the elastic constants, 2 runs (2 atoms, 25×25×25 k-mesh, 1 step): 3 s each on 16 vCPUs (AMD EPYC)."]}}